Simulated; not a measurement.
{"formula": "Sr2TiO4", "space_group": "I4/mmm", "property": "point defect", "of": {"defect": "Ti vacancy"}, "method": {"name": "r²SCAN supercell at one k-point, searched from several starting structures in PBEsol, corrected for its size, and set against HSE06's band edges", "program": "VASP 6.6.1, with our DFT code for the band edges and the permittivity, and pydefect 0.10.1 for the correction", "known_error": "This sort of defect wasn't checked systematically, but donors' levels deeper than 0.1 eV were 0.4 eV from measured ones on average, and anion vacancies' 0.6 eV, and localised holes were up to 0.8 eV too deep; formation energies were 0.5 eV off for Schottky and Frenkel pairs, nearly all in halides, and a like calculation of neutral oxygen vacancies was 0.8 eV off."}, "notes": ["Charges from +4 to −4 were calculated, in a supercell of 63 atoms whose images lie 10.4 Å apart. There, at one mean-value k-point, away from Γ, VASP relaxed 57 defect structures with PBEsol, and then, with r²SCAN, the best at each charge that the defect held. A relaxation stops, often at its first step in the second functional, once it is predicted to gain under 4 meV more in the first or 8 meV in the second, and that gain is counted. One that runs out of steps may have up to 50 meV left. The size correction (after Kumagai and Oba) uses a static permittivity of 19 to 80 by axis.", "At a charge of −2 or above, the vacancy's holes can bond the anions around it in many ways. So further starting structures brought those anions together, or moved one towards the empty site. The most promising new structures, if any, were also relaxed in r²SCAN, and count where it finds them clearly lower. A still lower one isn't ruled out.", "The remaining notes are on the crystal's structure and ground state.", "The gap in r²SCAN is typically 20 to 30% too narrow, by our tests."], "caution": "Some of these results are doubtful; see the notes after them.", "structure": {"cell": {"a": 3.889, "c": 12.584}, "sites": [["Sr", "4e", 0, 0, 0.3547], ["Ti", "2a", 0, 0, 0], ["O", "4c", 0, 0.5, 0], ["O", "4e", 0, 0, 0.1579]], "relaxed_in": "r²SCAN", "starting_structure": "a measured one from the Crystallography Open Database"}, "values": {"host_band_gap_eV": 3.52, "stable_charges": [3, 2, 1, 0, -3, -4], "transition_levels": [{"charges": "+3/+2", "above_valence_band_eV": 0.68, "below_conduction_band_eV": 2.84}, {"charges": "+2/+1", "above_valence_band_eV": 0.82, "below_conduction_band_eV": 2.7}, {"charges": "+1/0", "above_valence_band_eV": 1.1, "below_conduction_band_eV": 2.42}, {"charges": "0/-3", "above_valence_band_eV": null, "below_conduction_band_eV": null}, {"charges": "-3/-4", "above_valence_band_eV": 1.99, "below_conduction_band_eV": 1.53, "kind": "hole localised at the defect"}], "formation_energy_with_fermi_level_at_valence_band_top_eV": {"+4": 2.67, "+3": 2.4, "+2": 3.08, "+1": 3.9, "0": 5.0, "-1": 6.56, "-2": 8.12, "-3": 8.79, "-4": 10.77}, "formation_energy_with_fermi_level_in_mid_gap_eV": 3.51, "growth_for_these_energies": {"favours_the_defect": "most", "chemical_potentials_from_elements_at_0_K_eV": {"Ti": -9.32}, "in_equilibrium_with": ["O₂ gas at 1000 K and 1 bar", "solid SrO from the Materials Project"]}, "opposite_growth": {"chemical_potentials_from_elements_at_0_K_eV": {"Ti": -0.14}, "in_equilibrium_with": ["solid SrO from the Materials Project", "solid Ti₃O from the Materials Project"], "adds_to_formation_energy_eV": 9.18}, "unpaired_electrons": {"+3": 1, "+2": 0, "+1": 1, "0": 0, "-3": 1, "-4": 0}}, "ground_state": {"method": "r²SCAN", "program": "our DFT code", "energy_above_hull_meV_per_atom": 0, "magnetic_order": "none"}, "notes_on_the_results": {"notes": ["Aligned by the mean electrostatic potential, HSE06's valence-band top lies 0.70 eV below r²SCAN's, and its conduction-band bottom 0.41 eV above r²SCAN's, whose gap is 2.41 eV with the supercell's settings. Unless it is said below, a deep level stays put while those edges move, so its depth changes by that edge's shift.", "The level (0/−3) isn't settled, since if the localised hole comes out too deep, it comes out too near the valence band. The crossing (0/−4) doesn't depend on that, and lies 1.44 eV above the valence-band top. At the level (−3/−4) the hole is localised on a single O (one with 5 Sr neighbours). Its energy is taken from the orbital that it empties, in the distorted cell with that orbital filled, since r²SCAN would spread it out, and moves with the valence-band top from r²SCAN to HSE06.", "At a charge of −4, its 6 nearest O (at first 1.94 to 1.99 Å away) move by 0.1 to 0.3 Å outwards. At a charge of 0, one O atom nearby moves 1.6 Å towards the site, and then has 2 O at 1.48 Å. At a charge of +1, with one unpaired electron and 75% of the atoms' spin on one O, one O atom nearby moves 1.5 Å, and then has 2 O at 1.44 Å. At a charge of +2, one O atom nearby moves 2.7 Å, into the empty site, and then has 2 O at 1.48 Å, while one other O atom moves 1.5 Å away from the site, and 5 atoms have between them formed 3 O–O bonds of 1.49 Å. At a charge of +3, with one unpaired electron and 83% of the atoms' spin on three O, one O atom nearby moves 2.7 Å, into the empty site, and then has 2 O at 1.35 to 1.38 Å, while one other O atom moves 1.5 Å away from the site, and 5 atoms have between them formed 3 O–O bonds of 1.35 to 1.49 Å. At a charge of −3 the defect has the localised hole. 82% of its orbital is on one O, with 9% on one Sr nearby. The O's 5 bonds to Sr, of 2.27 to 2.57 Å, lengthen by between 0.04 and 0.16 Å.", "At a charge of +4 it or the atoms near it can rearrange, but the best such structure that was found misses being stable by 0.27 eV where it comes nearest: one O atom nearby moves 1.8 Å, into the empty site, and then has 2 O at 1.41 to 1.59 Å, while 2 other O atoms move 1.6 to 1.7 Å, and 6 atoms have between them formed 3 O–O bonds of 1.41 to 1.49 Å.", "At a charge of 0 the defect can capture an electron from the conduction-band bottom, which frees 1.96 eV. Its luminescence isn't settled, since with the atoms held the charge of −1 didn't stay on the defect, so these numbers are only for information. The atoms then move, by 8.0 amu^½ Å in mass-weighted distance, and give 2.53 eV to phonons, which is more than that, so it gives off no light. Of that relaxation, 0.19 eV is the correction for the cell's size, mostly for the ions' polarisation beyond it. The motion and its forces are only those within the cell. By the forces that set off that motion, the phonons' mean energy is 18 meV, and so the Huang–Rhys factor is 138. The two states' parabolas cross 0.03 eV up, which is the classical barrier to capture without light. Any error in HSE06's gap passes into these energies. This capture is at the level (0/−1), 1.56 eV above the valence-band top and 1.96 eV below the conduction-band bottom. That isn't among the levels above, since the state at a charge of −1 misses being stable by 0.30 eV where it comes nearest. In that state, with one unpaired electron and 77% of the atoms' spin on two O, one O atom nearby moves 2.5 Å, and then has 1 O at 1.33 Å.", "Where this defect's charge is +4, +3, +2 or +1, an atom has left its site, or a carrier lies some way off, so the defect has no clear centre. The size correction's point charge is then put at whichever of several places, among the defect's parts, makes the correction largest. One point charge describes so extended a defect only roughly, so those energies and their levels are less sure.", "By this method a hole also traps itself in the perfect crystal, by 0.52 eV, so no more than the rest of its depth binds it to the defect.", "These numbers aren't settled, and are only for information. Counted from the valence-band top, the runs put the level (0/−3) at 1.26 eV.", "O₂ is taken as no richer than at 1000 K and 1 bar, and all else is at 0 K. With the Fermi level less than 0.83 eV below the conduction-band bottom its energy is below zero, so it would form until it had pushed the Fermi level back.", "The size correction reaches 1.6 eV, so the energy at a charge of −4 is less sure. The level (+3/+2) lies inside r²SCAN's own valence band, and would leave the gap if it moved with that edge to HSE06's. The charge +2 is stable by only 0.07 eV, which is within this method's error, so it may not be stable at all. Only the nearest neighbours are listed, so longer bonds may be left out. In such a compound of Ti, HSE06's gap may be too wide as well as too narrow, and the levels' depths err with it. The edges' error also passes into the formation energies of charged states, and of those with a shallow or localised carrier.", "The remaining notes are on the crystal's structure and ground state.", "Learned potentials relaxed some other structures of this formula and put them higher, and DFT didn't calculate them, so one may still be lower."]}, "run_times": {"this_property": ["Our DFT code, r²SCAN single point (7 atoms, 100 k-points): 4 s on 4 vCPUs (Intel Xeon 6975P-C).", "Our DFT code, HSE06 single point with band energies (7 atoms, 147 k-points, bands at 4 k-points): 29 s on 16 vCPUs (AMD EPYC).", "Our DFT code, r²SCAN single point with band energies (7 atoms, 243 k-points, bands at 4 k-points): 5 s on 4 vCPUs (AMD EPYC).", "Our DFT code, r²SCAN DFPT Γ-point phonons, permittivity and Born charges with their ground state (7 atoms, 147 k-points, further k-points of its own for the field's response): 22 s on 4 vCPUs (Intel Xeon 6975P-C).", "pydefect, finite-size charge corrections, 60 runs: 1 to 4 s each on 4 vCPUs, summing to 2.3 min.", "Its runs, timed or not, include those on the perfect crystal, and any on an element, but not those behind its hull of competing phases."]}}